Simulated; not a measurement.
{"material": "amorphous SiO₂/largely crystalline HfO₂ with an oxide layer of 75% Ba and 25% Sc", "family": "dipole layers between amorphous silica and largely crystalline hafnia", "design": {"dopant": "Ba", "codopant": "Sc", "share": 25}, "added_cations_1e14_per_cm2": {"Ba": 5.44, "Sc": 1.81}, "method": "Learned potentials made this structure. NEP89 quenched the two films, and PET-MAD relaxed them, and then, with every mass set to 25 u, melted the middle of the stack at 5000 K, held it at 3200 K for 4.5 ps, cooled it to 1400 K in 9 ps and then to 100 K, and relaxed it. r²SCAN at 500 eV (PAW, Γ point, dipole correction) then relaxed it for up to 12 steps, towards 0.12 eV/Å. Atoms tagged 0 stayed where the potentials put them, and those tagged 2 moved as one body. The undoped stacks' and crystalline oxides' values were calculated beforehand in the DFT code, with the same PAW files. A threshold shift is the vacuum step of a blank, which is the same stack with a layer of HfO₂, less this stack's.", "check_against_measurements": "This method missed its check: for six elements, differences between mean shifts were 0.32 V off, where 0.25 was allowed and predicting no change gives 0.44. That supports a large change's direction, and not its size. The other quantities are unchecked. No measured shift was compared for Ba. Measured with Sc alone, in other stacks: −0.05 V for a whole film of its oxide, with fixed charge taken out (Adachi et al., ECS Transactions 11(4), 157, 2007).", "limits": "There is no silicon channel, gate metal or fixed charge, and the layer was put at the interface by hand. The potentials have no explicit long-range electrostatics. PET-MAD's energies favour large dipoles more than r²SCAN's do, so it probably exaggerates differences between layers. The slab's free faces can set its gap. The melt's height is fixed by an assumed volume for each oxide, which the added thickness mostly repeats.", "note": "This is one small glass. Its step scatters from glass to glass by 0.6 to 1.2 V, depending on the layer, so only the mean of many is a prediction. A state's shares are as the DFT code divides it among the atoms, and another division would give other shares.", "zero_of_the_shifts": "The blank only adds HfO₂ to HfO₂, which should shift nothing, yet its vacuum step lies 0.26 ± 0.05 V from that of the stack with no layer, for an unknown cause. So the zero of these shifts is unsure by about that much, and those from the blank were mostly more negative than the measured ones.", "threshold_shift_of_all_cells_V": {"mean": -1.13, "standard_error": 0.088, "cells": 126, "mean_from_the_stack_with_no_layer": -0.873}, "r2SCAN": {"vacuum_step_hafnia_less_silica_eV": -0.389, "slab_gap_eV": 4.274, "highest_filled_state_shares": {"O": 0.96, "Si": 0.0, "Hf": 0.04, "Ba": 0.0, "Sc": 0.0}, "lowest_empty_state_shares": {"O": 0.55, "Si": 0.08, "Hf": 0.13, "Ba": 0.12, "Sc": 0.12}, "threshold_shift_V": -1.465, "largest_force_left_eV_per_angstrom": 0.043, "dopants": {"Ba": {"effective_coordination_number": 5.58, "oxygen_bond_angstrom": 2.72, "share_of_its_oxygens_on_Si": 0.3, "share_of_its_oxygens_on_Hf": 0.7}, "Sc": {"effective_coordination_number": 4.36, "oxygen_bond_angstrom": 2.025, "share_of_its_oxygens_on_Si": 0.11, "share_of_its_oxygens_on_Hf": 0.78}}, "Si_O_Si_bridges": 46, "oxygens_on_one_Si": 5, "O_O_bonds": 0}, "structure_from_the_learned_potentials": {"cell_angstrom": [10.5, 10.5, 30.0], "elements": "O O O O O O O O O O Si O O Si O Si O Si Si Si O O Si O Si Si O O O O O O O O O Si Si Si Si O O O O Si Si Si Si O O O O O O Si O Si Si Si O Si Si O O O Si O O O O O O O Hf O O Hf O O O Hf Hf O Hf O Hf Hf Hf Hf O Hf O O Hf O O O Hf Hf Hf O O O O O O O O O O O O Hf Hf O Hf Hf O O O Hf O O Hf O O O O O Hf O O O O O O Hf O O Hf O O O O Hf Ba O Ba Ba O O O O O O O Ba Sc Ba Ba Sc O", "tags": "00000010100110011001011100111000000101111111001101010010101110101011111111121122221111221121212211222221111222121122121111112121212212212211222211111111111111111", "positions_angstrom": [[5.554, 1.892, 6.457], [6.562, 4.452, 5.949], [10.26, 9.547, 7.894], [0.335, 1.472, 9.013], [4.855, 10.169, 7.821], [3.696, 0.195, 5.481], [10.1, 3.356, 11.637], [0.95, 10.071, 5.567], [2.256, 7.233, 13.037], [6.982, 8.707, 7.922], [5.445, 3.518, 6.751], [4.392, 7.216, 14.276], [4.072, 0.716, 11.832], [2.313, 3.588, 6.385], [0.058, 5.784, 8.16], [3.373, 7.158, 9.626], [0.26, 2.52, 14.069], [0.138, 5.9, 6.545], [1.889, 1.726, 8.617], [3.93, 7.407, 12.68], [4.656, 7.613, 8.726], [1.903, 7.444, 8.97], [0.797, 3.236, 12.768], [8.07, 3.877, 9.951], [2.177, 0.62, 5.941], [10.296, 10.442, 9.223], [7.726, 6.911, 14.06], [2.11, 2.369, 12.247], [7.588, 2.974, 12.447], [8.821, 9.131, 5.864], [3.919, 3.954, 6.293], [5.776, 3.847, 8.341], [0.394, 7.495, 6.196], [2.238, 0.575, 7.549], [6.264, 9.827, 5.681], [5.283, 10.115, 11.634], [7.304, 8.705, 6.309], [3.383, 2.083, 11.281], [0.511, 6.701, 9.42], [1.374, 4.734, 13.069], [8.747, 10.14, 9.835], [6.055, 5.374, 10.348], [3.52, 7.841, 11.059], [4.562, 4.982, 10.866], [7.601, 5.665, 6.391], [6.919, 4.729, 9.145], [6.726, 1.745, 13.143], [4.944, 8.894, 12.647], [7.612, 5.646, 8.013], [3.49, 5.53, 9.788], [9.173, 5.46, 5.944], [5.101, 1.072, 16.187], [2.057, 3.175, 7.932], [10.387, 9.056, 6.352], [0.391, 9.621, 10.578], [5.102, 0.3, 6.337], [8.728, 6.833, 12.847], [5.566, 8.991, 8.687], [0.854, 6.082, 10.903], [1.109, 6.232, 12.51], [8.565, 3.892, 11.506], [7.103, 7.134, 5.854], [8.473, 5.449, 12.009], [1.957, 2.213, 5.518], [9.38, 8.835, 10.628], [1.336, 4.87, 6.035], [5.686, 9.588, 10.174], [8.674, 8.299, 11.984], [4.333, 3.394, 11.14], [9.643, 7.539, 9.7], [2.88, 1.628, 9.838], [6.584, 0.45, 12.151], [9.471, 10.112, 17.746], [7.351, 9.901, 17.128], [8.375, 1.994, 20.911], [1.375, 7.319, 22.987], [3.163, 2.84, 15.657], [6.926, 1.934, 18.48], [8.375, 5.954, 24.463], [10.125, 4.654, 24.092], [4.878, 2.07, 22.99], [4.878, 5.951, 24.459], [10.054, 3.164, 20.337], [8.419, 7.492, 20.98], [7.15, 1.311, 16.381], [4.511, 3.008, 17.048], [6.623, 9.903, 24.089], [6.628, 4.658, 24.09], [6.607, 3.3, 16.451], [6.603, 8.719, 18.672], [6.624, 8.43, 22.697], [1.355, 7.749, 20.874], [1.374, 2.068, 22.991], [8.6, 4.616, 20.006], [1.374, 8.759, 24.512], [8.373, 0.701, 24.466], [4.65, 6.281, 18.359], [10.022, 8.704, 20.455], [10.123, 9.905, 24.09], [3.126, 3.18, 22.706], [10.126, 3.18, 22.704], [8.372, 8.76, 24.509], [4.879, 3.51, 24.516], [0.938, 5.996, 17.306], [9.621, 2.779, 18.501], [5.574, 7.288, 20.022], [5.594, 10.126, 19.726], [4.872, 0.701, 24.462], [10.125, 8.43, 22.7], [3.125, 8.431, 22.7], [1.394, 2.167, 20.864], [8.375, 7.318, 22.985], [2.978, 3.407, 20.305], [10.219, 7.338, 19.065], [4.874, 7.319, 22.985], [3.126, 4.654, 24.092], [2.386, 10.361, 14.842], [1.376, 5.95, 24.46], [9.263, 1.117, 16.486], [7.207, 6.06, 20.267], [4.833, 2.243, 20.844], [3.297, 2.554, 18.572], [7.858, 3.874, 18.124], [2.982, 7.502, 18.442], [8.376, 3.511, 24.516], [5.368, 7.907, 17.293], [10.122, 5.902, 22.504], [8.382, 9.668, 19.457], [8.375, 2.068, 22.992], [4.408, 5.008, 16.821], [1.375, 3.508, 24.519], [3.118, 0.652, 22.505], [9.93, 8.661, 16.497], [3.125, 5.903, 22.506], [10.121, 0.652, 22.506], [1.537, 6.361, 19.242], [4.875, 8.759, 24.513], [6.622, 0.653, 22.506], [6.529, 1.251, 20.319], [6.178, 4.804, 18.946], [1.372, 0.7, 24.464], [6.627, 5.902, 22.502], [6.628, 3.181, 22.702], [3.124, 9.906, 24.09], [6.293, 8.772, 14.932], [10.301, 6.826, 13.282], [5.866, 4.992, 14.437], [0.662, 3.488, 16.481], [3.426, 5.24, 19.652], [7.723, 6.999, 18.471], [8.828, 4.939, 16.808], [4.455, 5.813, 12.258], [1.089, 4.475, 19.949], [7.538, 1.086, 14.399], [0.434, 10.023, 19.161], [2.95, 9.957, 20.062], [3.701, 1.259, 14.64], [10.421, 0.025, 14.183], [2.437, 7.894, 15.853], [9.523, 6.763, 17.291], [5.324, 2.325, 13.657]]}, "structure_after_r2SCAN": {"cell_angstrom": [10.5, 10.5, 30.0], "elements": "O O O O O O O O O O Si O O Si O Si O Si Si Si O O Si O Si Si O O O O O O O O O Si Si Si Si O O O O Si Si Si Si O O O O O O Si O Si Si Si O Si Si O O O Si O O O O O O O Hf O O Hf O O O Hf Hf O Hf O Hf Hf Hf Hf O Hf O O Hf O O O Hf Hf Hf O O O O O O O O O O O O Hf Hf O Hf Hf O O O Hf O O Hf O O O O O Hf O O O O O O Hf O O Hf O O O O Hf Ba O Ba Ba O O O O O O O Ba Sc Ba Ba Sc O", "tags": "00000010100110011001011100111000000101111111001101010010101110101011111111121122221111221121212211222221111222121122121111112121212212212211222211111111111111111", "positions_angstrom": [[5.554, 1.892, 6.457], [6.562, 4.452, 5.949], [10.26, 9.547, 7.894], [0.335, 1.472, 9.013], [4.855, 10.169, 7.821], [3.696, 0.195, 5.481], [10.202, 3.457, 11.587], [0.95, 10.071, 5.567], [2.311, 7.323, 13.065], [6.982, 8.707, 7.922], [5.445, 3.518, 6.751], [4.493, 7.285, 14.279], [4.178, 0.773, 11.767], [2.313, 3.588, 6.385], [0.058, 5.784, 8.16], [3.37, 7.183, 9.635], [0.369, 2.66, 14.06], [0.138, 5.9, 6.545], [1.889, 1.726, 8.617], [3.988, 7.474, 12.692], [4.656, 7.613, 8.726], [1.911, 7.464, 8.945], [0.891, 3.316, 12.725], [8.102, 3.904, 9.931], [2.177, 0.62, 5.941], [10.296, 10.442, 9.223], [7.789, 6.951, 14.07], [2.134, 2.378, 12.179], [7.731, 2.942, 12.388], [8.821, 9.131, 5.864], [3.919, 3.954, 6.293], [5.776, 3.847, 8.341], [0.394, 7.495, 6.196], [2.238, 0.575, 7.549], [6.264, 9.827, 5.681], [5.358, 10.149, 11.626], [7.304, 8.705, 6.309], [3.428, 2.107, 11.249], [0.523, 6.723, 9.412], [1.548, 4.789, 12.996], [8.76, 10.142, 9.846], [6.065, 5.395, 10.337], [3.534, 7.879, 11.057], [4.574, 5.023, 10.88], [7.601, 5.665, 6.391], [6.919, 4.729, 9.145], [6.905, 1.735, 13.137], [4.985, 8.938, 12.632], [7.612, 5.646, 8.013], [3.489, 5.555, 9.806], [9.173, 5.46, 5.944], [5.428, 1.252, 16.313], [2.057, 3.175, 7.932], [10.387, 9.056, 6.352], [0.415, 9.613, 10.554], [5.102, 0.3, 6.337], [8.79, 6.836, 12.86], [5.566, 8.991, 8.687], [0.889, 6.171, 10.912], [1.194, 6.296, 12.516], [8.646, 3.929, 11.472], [7.103, 7.134, 5.854], [8.492, 5.468, 12.008], [1.957, 2.213, 5.518], [9.406, 8.831, 10.623], [1.336, 4.87, 6.035], [5.741, 9.593, 10.166], [8.744, 8.284, 11.987], [4.359, 3.436, 11.15], [9.644, 7.548, 9.669], [2.917, 1.644, 9.807], [6.684, 0.422, 12.178], [9.856, 10.34, 17.765], [7.739, 10.078, 17.119], [8.822, 2.262, 20.948], [1.847, 7.602, 23.03], [3.542, 3.068, 15.746], [7.365, 2.109, 18.503], [8.846, 6.237, 24.505], [10.597, 4.937, 24.134], [5.349, 2.353, 23.032], [5.349, 6.234, 24.502], [10.515, 3.378, 20.358], [8.866, 7.748, 21.015], [7.507, 1.477, 16.384], [4.908, 3.217, 17.14], [7.095, 10.186, 24.132], [7.099, 4.941, 24.132], [6.979, 3.466, 16.471], [7.013, 8.949, 18.716], [7.095, 8.714, 22.74], [1.805, 8.016, 20.91], [1.846, 2.352, 23.034], [9.063, 4.844, 20.009], [1.845, 9.042, 24.555], [8.845, 0.984, 24.509], [5.072, 6.501, 18.418], [10.464, 8.943, 20.48], [10.595, 10.188, 24.132], [3.598, 3.463, 22.748], [10.597, 3.464, 22.746], [8.844, 9.043, 24.552], [5.35, 3.794, 24.559], [1.332, 6.171, 17.384], [10.081, 2.972, 18.529], [6.03, 7.511, 20.059], [6.016, 10.355, 19.787], [5.343, 0.984, 24.504], [10.597, 8.713, 22.742], [3.597, 8.715, 22.742], [1.86, 2.398, 20.909], [8.846, 7.602, 23.027], [3.432, 3.654, 20.393], [10.66, 7.566, 19.116], [5.346, 7.602, 23.028], [3.598, 4.937, 24.134], [2.652, 10.556, 14.969], [1.847, 6.233, 24.503], [9.607, 1.328, 16.47], [7.674, 6.287, 20.31], [5.328, 2.512, 20.891], [3.75, 2.769, 18.676], [8.271, 4.045, 18.168], [3.394, 7.717, 18.483], [8.848, 3.794, 24.559], [5.778, 8.116, 17.34], [10.594, 6.185, 22.547], [8.79, 9.918, 19.488], [8.847, 2.351, 23.034], [4.797, 5.215, 16.895], [1.846, 3.791, 24.562], [3.589, 0.936, 22.548], [10.338, 8.86, 16.543], [3.597, 6.186, 22.548], [10.592, 0.935, 22.549], [1.961, 6.585, 19.307], [5.346, 9.042, 24.556], [7.094, 0.936, 22.548], [6.987, 1.465, 20.37], [6.642, 5.045, 18.972], [1.844, 0.983, 24.506], [7.098, 6.186, 22.545], [7.099, 3.464, 22.745], [3.595, 10.189, 24.133], [6.45, 8.888, 14.937], [10.356, 6.784, 13.31], [5.932, 5.064, 14.412], [0.982, 3.686, 16.431], [3.867, 5.477, 19.72], [8.169, 7.259, 18.524], [9.223, 5.13, 16.865], [4.49, 5.874, 12.258], [1.543, 4.713, 20.052], [7.762, 1.116, 14.382], [0.84, 10.26, 19.15], [3.375, 10.24, 20.111], [4.014, 1.414, 14.827], [10.716, 0.15, 14.226], [2.69, 8.069, 15.97], [9.918, 6.956, 17.371], [5.513, 2.328, 13.66]]}, "run_times": ["melt and quench of 2 cells with the learned potential PET-MAD, 64 runs (161 atoms): 2,143 to 4,355 s each on 4 vCPUs (AMD EPYC, Intel Xeon).", "r²SCAN relaxation, 127 runs (161 atoms): 105 to 1,159 s each on 16 vCPUs (AMD EPYC, Intel Xeon).", "HSE06 single point, 4 runs (161 atoms): 403 to 1,160 s each on 16 vCPUs (AMD EPYC, Intel Xeon)."]}